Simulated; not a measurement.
{"subject": "Diffusion of one Ga adatom on Au(100)", "series": ["Adatoms on Au(100), in which the adatom changes", "Ga adatoms on metals' fcc (100) faces, in which the substrate's metal changes"], "substrate": "The cell has Au₈₀ and one adatom, in 11.60 × 11.60 Å at 90°, and is 23.7 Å high. It was cut from the fcc crystal (a = 4.101 Å in r²SCAN+rVV10), with close-packed rows along x, and its lowest 32 atoms are held. The clean slab was relaxed in each semilocal method, also from one random shake, which found nothing lower by over 0.02 eV. No other reconstruction was tried, whatever the real face does.", "method": {"r²SCAN+rVV10": "Plane-wave PAW in the DFT code, with a cutoff of 450 eV (the middle of a smooth one), 3 × 3 k-points centred on Γ, Gaussian smearing of 0.15 eV extrapolated to zero, and a dipole correction. Sites and saddles were run without spin, unless a test of each found a lower magnetic state. Each site and saddle is converged to 0.03 eV/Å on DFT's own forces, and each saddle's DFT curvature along its path is negative or nearly zero, unless a doubt says otherwise. Forces had an SCF tolerance of 1e-6 eV an atom, which is looser than the default. Each energy had the default, and the program's search for lower electronic states.", "PBEsol": "Converged in the same way at its own lattice constant (-0.4%), with a cutoff of 420 eV. Its points began at r²SCAN+rVV10's, and it had no search of its own for other sites or paths.", "RPBE": "Converged in the same way at its own lattice constant (+2.4%), with a cutoff of 420 eV. Its points began at r²SCAN+rVV10's, and it had no search of its own for other sites or paths.", "search": "The learned potential PET-MAD-S v1.6.0, corrected to this case's 9 r²SCAN+rVV10 points, proposed the structures. From 5 unlike places it found 1 site and traced 1 path between sites. Exchange with the surface's atoms isn't covered. Every energy here is DFT's, but which sites a saddle joins, and the stability of each point in other directions, rest on that corrected potential.", "left_out": "The energies have no zero-point or thermal part, and no spin–orbit coupling. The cell is neutral, and the surface has no defects but those named."}, "known_errors": ["Against 87 measured barriers on flat faces, mostly of metals, r²SCAN+rVV10's median error is 26% (0.08 eV), more often too high than too low, which misses our mark of 20%. Between cases that share an adatom or a substrate and differ by over 0.1 eV, it has the right order in 169 of 186 pairs, with a mean error of 47% of the mean difference. The measurements have errors too, and those of different laboratories sometimes differ severalfold. On the 67 that all three have, the median errors are 25% in r²SCAN+rVV10, 26% in PBEsol and 19% in RPBE.", "Against 26 measured adsorption energies of metal atoms, nearly all on metals, r²SCAN+rVV10's median error is 26% (0.53 eV; always guessing the measured median gives 15%), and it binds too strongly in 21. That misses our mark of 10%.", "A harder search from other starts, begun on another potential, was made for 24 random cases of this sort. It changed none of 31 barriers by over 0.03 eV, and 2 more had a value in only one of the searches. Rearranged structures are only met by chance, and it met one over 0.1 eV below the usual search's lowest in 1 of those cases. In one its lowest site was 1.6 eV (20%) higher.", "In 15 random cases on flat metals, two more layers with a finer k-mesh and more vacuum changed barriers by a mean of 0.01 eV (2% of their mean size) and at most 0.03 eV, and adsorption energies by a mean of 0.04 eV (1% or less of their mean size) and at most 0.14 eV. In 1 case the larger cell gave no barrier. In one more the two cells' lowest sites were unlike structures, 2.8 eV apart.", "In 11 random cases on flat metals, a wider cell changed barriers by a mean of 0.01 eV (3% of their mean size) and at most 0.07 eV, and adsorption energies by a mean of 0.04 eV (1% of their mean size) and at most 0.11 eV. In one more the two cells' lowest sites were unlike structures, 1.1 eV apart."], "meanings": "An adsorption energy is from the clean slab and the free atom, and is negative where the atom binds. A barrier for hopping is the highest saddle on the lowest route that was found from the adatom's lowest site to a copy of it, less that site's energy. A structure counts as rearranged, and not as a site, if an atom of the slab has left its place, or if the adatom lies over 2 Å below where it would touch the slab from above (by covalent radii).", "energies_eV": {"barrier for hopping, in the easiest direction": {"r²SCAN+rVV10": 0.587, "PBEsol": 0.637, "RPBE": 0.413}, "adsorption energy": {"r²SCAN+rVV10": -3.768, "PBEsol": -3.878, "RPBE": -2.9}}, "agreement_between_methods": ["The barrier for hopping spans 0.224 eV among these 3 methods, or 41% of their mean size.", "The adsorption energy spans 0.978 eV among these 3 methods, or 28% of their mean size.", "They agree on the sign of each energy that more than one of them gives."], "rates_per_second": {"about": "At 25, 100, 250 and 400 °C, for crossing one copy of that saddle from the site that its barrier counts from, by transition-state theory with no tunnelling or recrossing. Every method takes r²SCAN+rVV10's prefactors, which treat the adatom alone, on a held slab, as a quantum harmonic oscillator. The prefactors haven't been checked against measurements, and an error of 0.1 eV in a barrier changes a rate 49-fold at 25 °C and 5.6-fold at 400 °C.", "hopping, in the easiest direction": {"prefactor": "4.4e12, 4.3e12, 4.3e12, 4.3e12 (from vibrations of 3.7, 4.4 and 4.4 THz at the site, and 3.7 and 4.5 THz across the saddle)", "r²SCAN+rVV10": "5.2e2, 5.1e4, 9.6e6, 1.7e8", "PBEsol": "7.5e1, 1.1e4, 3.2e6, 7.3e7", "RPBE": "4.6e5, 1.1e7, 4.5e8, 3.5e9", "fastest_over_slowest": "6.1e3, 1.1e3, 1.4e2, 48"}}, "routes_in_r²SCAN+rVV10": {"barrier for hopping, in the easiest direction": "Routes of this height span the whole plane. On the corrected potential one of them has 1 move, of 2.9 Å, and advances by (0.0, 2.9) Å."}, "sites_and_saddles_in_r²SCAN+rVV10": {"lowest site": {"place": "a fourfold hollow", "nearest_neighbours_A": "4 Au at 2.54", "height_over_the_clean_slab's_outermost_atom_A": 1.36, "most_displaced_atom_of_the_slab": "Au, by 0.17 Å", "adatom's_Bader_charge_e": 0.6, "adatom's_Hirshfeld_moment_muB": 0.0, "change_in_the_work_function_eV": -0.11, "atoms_around_the_adatom_A": "Ga 0.00 0.00 0.00; Au -1.55 -1.55 -1.28; Au 1.55 -1.55 -1.28; Au 1.55 1.55 -1.28; Au -1.55 1.55 -1.28; Au 0.00 0.00 -3.38"}, "saddle of the hop": {"energy_over_the_lowest_site_eV": 0.587, "place": "a bridge", "nearest_neighbours_A": "2 Au at 2.49", "height_over_the_clean_slab's_outermost_atom_A": 1.94, "most_displaced_atom_of_the_slab": "Au, by 0.17 Å", "adatom's_Bader_charge_e": 0.56, "adatom's_Hirshfeld_moment_muB": 0.0, "change_in_the_work_function_eV": -0.26, "adatom's_rough_share_of_the_motion_along_the_path": 0.95, "atoms_around_the_adatom_A": "Ga 0.00 0.00 0.00; Au -1.61 0.00 -1.90; Au 1.61 0.00 -1.90; Au 1.46 2.89 -1.94; Au -1.46 2.89 -1.94; Au -1.46 -2.89 -1.94; Au 1.46 -2.89 -1.94; Au 0.00 1.42 -3.94; Au 0.00 -1.43 -3.95"}}, "clean_surface": {"work_function_eV": {"r²SCAN+rVV10": 5.12, "PBEsol": 5.16, "RPBE": 4.89}, "top_layer's_d_band_centre_from_the_Fermi_level_eV": {"r²SCAN+rVV10": {"Au": -3.55}}}, "free_atom": {"moment_muB": {"r²SCAN+rVV10": 1.0, "PBEsol": 1.0, "RPBE": 1.0}}, "run_times": ["r²SCAN+rVV10 relaxation of a bulk metal in the DFT code (1 atoms): 8 s on 8 vCPUs (AMD EPYC).", "r²SCAN+rVV10 relaxation of a clean slab (80 atoms): 464 s on 16 vCPUs (AMD EPYC).", "search for sites and paths on the learned potential PET-MAD-S v1.6.0 (81 atoms): 97 s on 8 vCPUs (Intel Xeon).", "r²SCAN+rVV10 single points that steer the search in the DFT code, 2 runs (81 atoms): 9 to 23 s each on one H100.", "search for sites and paths on the learned potential PET-MAD-S v1.6.0, corrected to the DFT points so far, 2 runs (81 atoms): 221 to 362 s each on 8 vCPUs (AMD EPYC, Intel Xeon).", "r²SCAN+rVV10 points that settle a minimum, and its search for lower states, in the DFT code (81 atoms): 60 s on one H100.", "r²SCAN+rVV10 points that settle a saddle, and its search for lower states, in the DFT code (81 atoms): 43 s on one H100.", "r²SCAN+rVV10 single point of a clean slab, with the search for lower states, in the DFT code (80 atoms): 709 s on 16 vCPUs (Intel Xeon).", "r²SCAN+rVV10 states of a free atom in the DFT code (1 atoms): 423 s on 8 vCPUs (Intel Xeon).", "r²SCAN+rVV10 single points for the adatom's vibrations in the DFT code, 2 runs (81 atoms): 26 to 33 s each on one H100.", "PBEsol relaxation of a bulk metal in the DFT code (1 atoms): 7 s on 8 vCPUs (AMD EPYC).", "PBEsol relaxation of a clean slab, 2 runs (80 atoms): 29 to 380 s each on 16 vCPUs (AMD EPYC, Intel Xeon).", "PBEsol single point of a clean slab, with the search for lower states, in the DFT code (80 atoms): 315 s on 16 vCPUs (Intel Xeon).", "PBEsol states of a free atom in the DFT code (1 atoms): 41 s on 8 vCPUs (AMD EPYC).", "PBEsol points that settle a minimum, and its search for lower states, in the DFT code (81 atoms): 41 s on one H100.", "PBEsol points that settle a saddle, and its search for lower states, in the DFT code (81 atoms): 30 s on one H100.", "RPBE relaxation of a bulk metal in the DFT code (1 atoms): 7 s on 8 vCPUs (AMD EPYC).", "RPBE relaxation of a clean slab, 2 runs (80 atoms): 28 to 1,158 s each on 16 vCPUs (AMD EPYC, Intel Xeon).", "RPBE single point of a clean slab, with the search for lower states, in the DFT code (80 atoms): 595 s on 16 vCPUs (Intel Xeon).", "RPBE states of a free atom in the DFT code (1 atoms): 42 s on 8 vCPUs (AMD EPYC).", "RPBE points that settle a minimum, and its search for lower states, in the DFT code (81 atoms): 34 s on one H100.", "RPBE points that settle a saddle, and its search for lower states, in the DFT code (81 atoms): 40 s on one H100."]}